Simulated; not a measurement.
{"formula": "Ti3Pd4Sb4", "space_group": "Pm", "property": "electric field gradients and quadrupole couplings", "method": {"name": "r²SCAN", "program": "our DFT code", "known_error": "In our tests on 74 crystals, none a known magnet or with a U, 83 quadrupole couplings lay typically 10% from the measured ones, but small ones can be far off, and in four salts with nearly degenerate d orbitals Fe's Mössbauer splittings were mostly 1.6 to 3 times too large."}, "notes": ["The gradients are for atoms at rest. Vzz is the tensor's principal value of largest size. A coupling is the size of eQVzz/h, for the isotope's tabulated quadrupole moment Q (Stone, IAEA, INDC(NDS)-0833, 2021). A site's number counts its element's sites in the structure's order.", "Spin–orbit coupling is left out, which can move the gradients at and beside Sb. In our tests it moved some heavy elements' by next to nothing, and Bi's in Bi₂Se₃ by over half.", "The gradients are those of the magnetic state, whose order, uneven filling of the orbitals or slight distortion can give a site a gradient or an asymmetry that the structure's symmetry forbids. Where it makes a site's atoms differ, the largest is given. An NQR line leaves out the hyperfine field of that order, which would split it."], "caution": "Some of these results are doubtful; see the notes after them.", "structure": {"cell": {"a": 6.597, "b": 4.119, "c": 7.875, "beta": 90.61}, "sites": [["Ti", "1a", 0, 0, 0], ["Ti", "1a", 0.4866, 0, 0.0949], ["Ti", "1b", 0.5748, 0.5, 0.4999], ["Pd", "1a", 0.4141, 0, 0.7353], ["Pd", "1a", 0.8888, 0, 0.3611], ["Pd", "1b", 0.1835, 0.5, 0.2286], ["Pd", "1b", 0.6659, 0.5, 0.8588], ["Sb", "1a", 0.2947, 0, 0.4164], ["Sb", "1a", 0.8232, 0, 0.6844], ["Sb", "1b", 0.2547, 0.5, 0.8986], ["Sb", "1b", 0.7687, 0.5, 0.1798]], "relaxed_in": "r²SCAN", "starting_structure": "a calculated one from the Open Quantum Materials Database"}, "values": {"sites": {"Ti1": {"Vzz_1e21_V_per_m2": -1.65, "asymmetry": 0.44, "isotope": "49Ti", "quadrupole_coupling_size_MHz": 9.87, "highest_NQR_line_MHz": 2.07}, "Ti2": {"Vzz_1e21_V_per_m2": -0.81, "asymmetry": 0.47, "isotope": "49Ti", "quadrupole_coupling_size_MHz": 4.85, "highest_NQR_line_MHz": 1.02}, "Ti3": {"Vzz_1e21_V_per_m2": -2.3, "asymmetry": 0.93, "isotope": "49Ti", "quadrupole_coupling_size_MHz": 13.7, "highest_NQR_line_MHz": 2.67}, "Pd1": {"Vzz_1e21_V_per_m2": 2.38, "asymmetry": 0.57, "isotope": "105Pd", "quadrupole_coupling_size_MHz": 37.9, "highest_NQR_line_MHz": 10.8}, "Pd2": {"Vzz_1e21_V_per_m2": -2.7, "asymmetry": 0.19, "isotope": "105Pd", "quadrupole_coupling_size_MHz": 43.0, "highest_NQR_line_MHz": 12.8}, "Pd3": {"Vzz_1e21_V_per_m2": 1.1, "asymmetry": 0.01, "isotope": "105Pd", "quadrupole_coupling_size_MHz": 17.5, "highest_NQR_line_MHz": 5.25}, "Pd4": {"Vzz_1e21_V_per_m2": 2.11, "asymmetry": 0.96, "isotope": "105Pd", "quadrupole_coupling_size_MHz": 33.7, "highest_NQR_line_MHz": 8.99}, "Sb1": {"Vzz_1e21_V_per_m2": 5.61, "asymmetry": 0.41, "Vzz_axis": "along a (towards a neighbouring Pd)", "isotope": "121Sb", "quadrupole_coupling_size_MHz": 73.7, "highest_NQR_line_MHz": 21.4}, "Sb2": {"Vzz_1e21_V_per_m2": -19.9, "asymmetry": 0.67, "Vzz_axis": "towards a neighbouring Ti", "isotope": "121Sb", "quadrupole_coupling_size_MHz": 261, "highest_NQR_line_MHz": 73.0}, "Sb3": {"Vzz_1e21_V_per_m2": 11.0, "asymmetry": 0.85, "Vzz_axis": "towards a neighbouring Pd", "isotope": "121Sb", "quadrupole_coupling_size_MHz": 145, "highest_NQR_line_MHz": 39.3}, "Sb4": {"Vzz_1e21_V_per_m2": 6.29, "asymmetry": 0.25, "Vzz_axis": "at 47° to its shortest bond (to Pd)", "isotope": "121Sb", "quadrupole_coupling_size_MHz": 82.6, "highest_NQR_line_MHz": 24.5}}}, "ground_state": {"method": "r²SCAN", "program": "our DFT code", "energy_above_hull_meV_per_atom": 98, "magnetic_order": "antiferromagnetic", "kind_of_order_is_decided_in_this_method": false}, "notes_on_the_results": {"notes": ["By Löwdin's projections, Sb2's p orbital along the axis of Vzz holds 1.31 electrons, and the two across it 1.15 each on average; Sb3's p orbital along the axis of Vzz holds 1.17 electrons, and the two across it 1.25 each on average; Sb4's p orbital along the axis of Vzz holds 1.24 electrons, and the two across it 1.29 each on average. These counts move charge from anions to cations, so they compare only between sites with like neighbours, and to about 0.03 electron. In our tests an imbalance of under 0.2 electron followed the gradient poorly.", "The gradient at Pd1, Pd2, Pd3 and Pd4 is what is left of large parts that cancel. In our repeats of gradients over 0.3 × 10²¹ V/m² that passed our other checks, our DFT code's and VASP's sizes differed by over a quarter at 3 of 36 sites of Pd and 12 of 55 of Pt.", "At Ti1, Ti2, Ti3, Pd1, Pd2, Pd3 and Pd4, a coarser mesh of k-points may change the gradient by up to a quarter, or by 0.04 × 10²¹ V/m² where it is small.", "Where the asymmetry is near 1, Vzz's sign and axis say little.", "The remaining notes are on the crystal's structure and ground state.", "The crystal lies 98 meV per atom above another structure of this formula, one from OQMD in space group I-42m.", "The magnetic order is undecided, since the lowest states are too close to rank with confidence. Only some starts reach its moments, and DFT often gives such a metal moments that the real one lacks, so this one's may not be real."]}, "run_times": {"this_property": ["Our DFT code, r²SCAN single point with electric field gradients, 2 runs (22 atoms, spin-polarised): 7.6 min (210 k-points) and 14 min (448 k-points) on 16 vCPUs (AMD EPYC).", "Our DFT code, r²SCAN single point (22 atoms, 210 k-points, spin-polarised): 8.2 min on 16 vCPUs (AMD EPYC).", "Together these used 7.9 vCPU-hours."]}}